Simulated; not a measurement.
{"series": "the step X–H + H₂O → X–OH + H₂ (X is the site's own atom), at the dangling bonds in a stack of SiO₂ on strained Si₀.₇₅Ge₀.₂₅(110)", "what_changes": "the site", "about": "These values are gathered from the members' own records, and the series may have further members that aren't given here. A pair of members is compared in the methods that have both. The methods disagree on it if two put it in opposite orders, each by more than any stated margin, and it's otherwise too close to tell if one is within that margin. Signs are counted likewise. A percentage is null where the mean size is within the margin. Agreement between methods doesn't show that they're right.", "quantities": [{"quantity": "the barrier from the start, in eV", "methods_and_checks": ["Plane-wave PAW DFT, with waves that fade out about a cutoff of 510 eV and end at 561, the one k-point (¼, ¼, ¼) and 0.01 eV of Gaussian smearing. A learned potential proposed each route, and r²SCAN and HSE06 each relaxed its ends and its elastic band, unless a member's note says otherwise. The other hybrids are single points on HSE06's path, and the other functionals on r²SCAN's. Each member has its own lowest route, so the partner atoms can differ, as well as what the series changes. A route has a start and an end. Each is this route's own local minimum, with the reactants or the products side by side, and their lowest form can lie well under it. Against 10 measured activation energies of H₂'s reaction with dangling bonds and of the H's loss, with zero-point terms, HSE06 was 0.35 eV off on average (16% of their size). That missed our marks, but beat predicting no change between like cases. The others' mean misses were: HISS 0.36 eV (17%), r²SCAN 0.39 eV (18%). At the Si and Ge of a channel, its barriers counted from H₂ in the gas were on average 0.33 eV too low (21%), and its energies to free an H atom 0.48 eV too high (18%). Some of the measured barriers count from H₂ dissolved in the oxide, which could move that first error by 0.1 eV (6%) either way. Those are all in Si, SiGe, SiC or SiO₂, and no other material's, passivant's or step's energy was checked."], "members": [{"member": "a dangling bond on Si, backed by three O, at H127, 4.3 Å into the amorphous SiO₂ from interface 2, strained Si₀.₇₅Ge₀.₂₅(110) under SiO₂", "note": "In HSE06 and r²SCAN an atom over 5 Å away moves by over 0.4 Å between the ends, so the energies may include a change in the stack itself.", "HSE06": 0.89, "HISS": 1.02, "r²SCAN": 0.88, "r²SCAN+rVV10": 0.87, "RPBE": 0.78}, {"member": "a dangling bond on Si, backed by three Si (a centre of the Pb family), at H121, 0.9 Å into the Si₀.₇₅Ge₀.₂₅ from interface 1, strained Si₀.₇₅Ge₀.₂₅(110) under SiO₂", "HSE06": 1.54, "HISS": 1.69, "r²SCAN": 1.52, "r²SCAN+rVV10": 1.52, "RPBE": 1.49}, {"member": "a dangling bond on Si, backed by three Si (a centre of the Pb family), at H124, 0.7 Å into the Si₀.₇₅Ge₀.₂₅ from interface 2, strained Si₀.₇₅Ge₀.₂₅(110) under SiO₂", "note": "In HSE06 and r²SCAN the step between the relaxed ends differs from its name, as Si147–O233 also breaks. In r²SCAN another route's start, with the reactants placed otherwise, lies 0.06 eV under this one's, so the barrier from there is that much higher. In r²SCAN another route's end, with the products placed otherwise, lies 0.46 eV under this one's, so the barrier from there is that much higher.", "HSE06": 1.23, "HISS": 1.42, "r²SCAN": 1.23, "r²SCAN+rVV10": 1.22, "RPBE": 1.0}, {"member": "a dangling bond on Si, backed by two O and one Si, at H123, 1.4 Å into the amorphous SiO₂ from interface 1, strained Si₀.₇₅Ge₀.₂₅(110) under SiO₂", "note": "In r²SCAN another route's end, with the products placed otherwise, lies 0.55 eV under this one's, so the barrier from there is that much higher.", "HSE06": 1.73, "HISS": 1.88, "r²SCAN": 1.65, "r²SCAN+rVV10": 1.65, "RPBE": 1.66}], "agreement": {"margin": 0.05, "all methods": {"on_each_member's_sign": {"agree": 4, "disagree": 0}, "on_each_pair's_order": {"agree": 6, "disagree": 0}}, "HISS against HSE06": {"on_each_member's_sign": {"agree": 4, "disagree": 0}, "on_each_pair's_order": {"agree": 6, "disagree": 0}, "mean_difference": 0.155, "mean_absolute_difference_as_percent_of_the_mean_size": 11.5, "mean_absolute_difference_in_changes_between_members_as_percent_of_their_mean_size": 6.4}, "r²SCAN against HSE06": {"on_each_member's_sign": {"agree": 4, "disagree": 0}, "on_each_pair's_order": {"agree": 6, "disagree": 0}, "mean_difference": -0.0275, "mean_absolute_difference_as_percent_of_the_mean_size": 2.0, "mean_absolute_difference_in_changes_between_members_as_percent_of_their_mean_size": 8.8}, "r²SCAN+rVV10 against HSE06": {"on_each_member's_sign": {"agree": 4, "disagree": 0}, "on_each_pair's_order": {"agree": 6, "disagree": 0}, "mean_difference": -0.0325, "mean_absolute_difference_as_percent_of_the_mean_size": 2.4, "mean_absolute_difference_in_changes_between_members_as_percent_of_their_mean_size": 7.4}, "RPBE against HSE06": {"on_each_member's_sign": {"agree": 4, "disagree": 0}, "on_each_pair's_order": {"agree": 6, "disagree": 0}, "mean_difference": -0.115, "mean_absolute_difference_as_percent_of_the_mean_size": 8.5, "mean_absolute_difference_in_changes_between_members_as_percent_of_their_mean_size": 20.5}}}, {"quantity": "the reverse barrier, in eV", "methods_and_checks": ["Plane-wave PAW DFT, with waves that fade out about a cutoff of 510 eV and end at 561, the one k-point (¼, ¼, ¼) and 0.01 eV of Gaussian smearing. A learned potential proposed each route, and r²SCAN and HSE06 each relaxed its ends and its elastic band, unless a member's note says otherwise. The other hybrids are single points on HSE06's path, and the other functionals on r²SCAN's. Each member has its own lowest route, so the partner atoms can differ, as well as what the series changes. A route has a start and an end. Each is this route's own local minimum, with the reactants or the products side by side, and their lowest form can lie well under it. Against 10 measured activation energies of H₂'s reaction with dangling bonds and of the H's loss, with zero-point terms, HSE06 was 0.35 eV off on average (16% of their size). That missed our marks, but beat predicting no change between like cases. The others' mean misses were: HISS 0.36 eV (17%), r²SCAN 0.39 eV (18%). At the Si and Ge of a channel, its barriers counted from H₂ in the gas were on average 0.33 eV too low (21%), and its energies to free an H atom 0.48 eV too high (18%). Some of the measured barriers count from H₂ dissolved in the oxide, which could move that first error by 0.1 eV (6%) either way. Those are all in Si, SiGe, SiC or SiO₂, and no other material's, passivant's or step's energy was checked."], "members": [{"member": "a dangling bond on Si, backed by three O, at H127, 4.3 Å into the amorphous SiO₂ from interface 2, strained Si₀.₇₅Ge₀.₂₅(110) under SiO₂", "note": "In HSE06 and r²SCAN an atom over 5 Å away moves by over 0.4 Å between the ends, so the energies may include a change in the stack itself.", "HSE06": 2.09, "HISS": 2.29, "r²SCAN": 2.12, "r²SCAN+rVV10": 2.1, "RPBE": 1.96}, {"member": "a dangling bond on Si, backed by three Si (a centre of the Pb family), at H121, 0.9 Å into the Si₀.₇₅Ge₀.₂₅ from interface 1, strained Si₀.₇₅Ge₀.₂₅(110) under SiO₂", "HSE06": 1.85, "HISS": 2.03, "r²SCAN": 1.89, "r²SCAN+rVV10": 1.88, "RPBE": 1.83}, {"member": "a dangling bond on Si, backed by three Si (a centre of the Pb family), at H124, 0.7 Å into the Si₀.₇₅Ge₀.₂₅ from interface 2, strained Si₀.₇₅Ge₀.₂₅(110) under SiO₂", "note": "In HSE06 and r²SCAN the step between the relaxed ends differs from its name, as Si147–O233 also breaks. In r²SCAN another route's start, with the reactants placed otherwise, lies 0.06 eV under this one's, so the barrier from there is that much higher. In r²SCAN another route's end, with the products placed otherwise, lies 0.46 eV under this one's, so the barrier from there is that much higher.", "HSE06": 0.98, "HISS": 1.14, "r²SCAN": 0.97, "r²SCAN+rVV10": 0.95, "RPBE": 0.9}, {"member": "a dangling bond on Si, backed by two O and one Si, at H123, 1.4 Å into the amorphous SiO₂ from interface 1, strained Si₀.₇₅Ge₀.₂₅(110) under SiO₂", "note": "In r²SCAN another route's end, with the products placed otherwise, lies 0.55 eV under this one's, so the barrier from there is that much higher.", "HSE06": 1.75, "HISS": 1.97, "r²SCAN": 1.73, "r²SCAN+rVV10": 1.72, "RPBE": 1.44}], "agreement": {"margin": 0.05, "all methods": {"on_each_member's_sign": {"agree": 4, "disagree": 0}, "on_each_pair's_order": {"agree": 6, "disagree": 0}}, "HISS against HSE06": {"on_each_member's_sign": {"agree": 4, "disagree": 0}, "on_each_pair's_order": {"agree": 6, "disagree": 0}, "mean_difference": 0.19, "mean_absolute_difference_as_percent_of_the_mean_size": 11.4, "mean_absolute_difference_in_changes_between_members_as_percent_of_their_mean_size": 5.8}, "r²SCAN against HSE06": {"on_each_member's_sign": {"agree": 4, "disagree": 0}, "on_each_pair's_order": {"agree": 6, "disagree": 0}, "mean_difference": 0.01, "mean_absolute_difference_as_percent_of_the_mean_size": 1.5, "mean_absolute_difference_in_changes_between_members_as_percent_of_their_mean_size": 6.4}, "r²SCAN+rVV10 against HSE06": {"on_each_member's_sign": {"agree": 4, "disagree": 0}, "on_each_pair's_order": {"agree": 6, "disagree": 0}, "mean_difference": -0.005, "mean_absolute_difference_as_percent_of_the_mean_size": 1.5, "mean_absolute_difference_in_changes_between_members_as_percent_of_their_mean_size": 6.4}, "RPBE against HSE06": {"on_each_member's_sign": {"agree": 4, "disagree": 0}, "on_each_pair's_order": {"agree": 6, "disagree": 0}, "mean_difference": -0.135, "mean_absolute_difference_as_percent_of_the_mean_size": 8.1, "mean_absolute_difference_in_changes_between_members_as_percent_of_their_mean_size": 26.8}}}, {"quantity": "the reaction energy, in eV", "methods_and_checks": ["Plane-wave PAW DFT, with waves that fade out about a cutoff of 510 eV and end at 561, the one k-point (¼, ¼, ¼) and 0.01 eV of Gaussian smearing. A learned potential proposed each route, and r²SCAN and HSE06 each relaxed its ends and its elastic band, unless a member's note says otherwise. The other hybrids are single points on HSE06's path, and the other functionals on r²SCAN's. Each member has its own lowest route, so the partner atoms can differ, as well as what the series changes. A route has a start and an end. Each is this route's own local minimum, with the reactants or the products side by side, and their lowest form can lie well under it. Against 10 measured activation energies of H₂'s reaction with dangling bonds and of the H's loss, with zero-point terms, HSE06 was 0.35 eV off on average (16% of their size). That missed our marks, but beat predicting no change between like cases. The others' mean misses were: HISS 0.36 eV (17%), r²SCAN 0.39 eV (18%). At the Si and Ge of a channel, its barriers counted from H₂ in the gas were on average 0.33 eV too low (21%), and its energies to free an H atom 0.48 eV too high (18%). Some of the measured barriers count from H₂ dissolved in the oxide, which could move that first error by 0.1 eV (6%) either way. Those are all in Si, SiGe, SiC or SiO₂, and no other material's, passivant's or step's energy was checked."], "members": [{"member": "a dangling bond on Si, backed by three O, at H127, 4.3 Å into the amorphous SiO₂ from interface 2, strained Si₀.₇₅Ge₀.₂₅(110) under SiO₂", "note": "In HSE06 and r²SCAN an atom over 5 Å away moves by over 0.4 Å between the ends, so the energies may include a change in the stack itself.", "HSE06": -1.2, "HISS": -1.27, "r²SCAN": -1.25, "r²SCAN+rVV10": -1.23, "RPBE": -1.18}, {"member": "a dangling bond on Si, backed by three Si (a centre of the Pb family), at H121, 0.9 Å into the Si₀.₇₅Ge₀.₂₅ from interface 1, strained Si₀.₇₅Ge₀.₂₅(110) under SiO₂", "HSE06": -0.31, "HISS": -0.34, "r²SCAN": -0.37, "r²SCAN+rVV10": -0.36, "RPBE": -0.35}, {"member": "a dangling bond on Si, backed by three Si (a centre of the Pb family), at H124, 0.7 Å into the Si₀.₇₅Ge₀.₂₅ from interface 2, strained Si₀.₇₅Ge₀.₂₅(110) under SiO₂", "note": "In HSE06 and r²SCAN the step between the relaxed ends differs from its name, as Si147–O233 also breaks. In r²SCAN another route's start, with the reactants placed otherwise, lies 0.06 eV under this one's, so the barrier from there is that much higher. In r²SCAN another route's end, with the products placed otherwise, lies 0.46 eV under this one's, so the barrier from there is that much higher.", "HSE06": 0.25, "HISS": 0.27, "r²SCAN": 0.26, "r²SCAN+rVV10": 0.28, "RPBE": 0.1}, {"member": "a dangling bond on Si, backed by two O and one Si, at H123, 1.4 Å into the amorphous SiO₂ from interface 1, strained Si₀.₇₅Ge₀.₂₅(110) under SiO₂", "note": "In r²SCAN another route's end, with the products placed otherwise, lies 0.55 eV under this one's, so the barrier from there is that much higher.", "HSE06": -0.02, "HISS": -0.1, "r²SCAN": -0.08, "r²SCAN+rVV10": -0.07, "RPBE": 0.22}], "agreement": {"margin": 0.05, "all methods": {"on_each_member's_sign": {"agree": 3, "disagree": 1}, "on_each_pair's_order": {"agree": 5, "disagree": 1}}, "HISS against HSE06": {"on_each_member's_sign": {"agree": 3, "disagree": 0, "too_close_to_tell": 1}, "on_each_pair's_order": {"agree": 6, "disagree": 0}, "mean_difference": -0.04, "mean_absolute_difference_as_percent_of_the_mean_size": 11.2, "mean_absolute_difference_in_changes_between_members_as_percent_of_their_mean_size": 7.3}, "r²SCAN against HSE06": {"on_each_member's_sign": {"agree": 3, "disagree": 0, "too_close_to_tell": 1}, "on_each_pair's_order": {"agree": 6, "disagree": 0}, "mean_difference": -0.04, "mean_absolute_difference_as_percent_of_the_mean_size": 10.1, "mean_absolute_difference_in_changes_between_members_as_percent_of_their_mean_size": 4.7}, "r²SCAN+rVV10 against HSE06": {"on_each_member's_sign": {"agree": 3, "disagree": 0, "too_close_to_tell": 1}, "on_each_pair's_order": {"agree": 6, "disagree": 0}, "mean_difference": -0.025, "mean_absolute_difference_as_percent_of_the_mean_size": 9.0, "mean_absolute_difference_in_changes_between_members_as_percent_of_their_mean_size": 5.6}, "RPBE against HSE06": {"on_each_member's_sign": {"agree": 3, "disagree": 0, "too_close_to_tell": 1}, "on_each_pair's_order": {"agree": 5, "disagree": 1}, "mean_difference": 0.0175, "mean_absolute_difference_as_percent_of_the_mean_size": 25.3, "mean_absolute_difference_in_changes_between_members_as_percent_of_their_mean_size": 26.5}}}, {"quantity": "the top's height over the separated reactants, with the site neutral, any molecule in the gas and any carrier at the band edge of Si₀.₇₅Ge₀.₂₅, in eV", "methods_and_checks": ["Plane-wave PAW DFT, with waves that fade out about a cutoff of 510 eV and end at 561, the one k-point (¼, ¼, ¼) and 0.01 eV of Gaussian smearing. A learned potential proposed each route, and r²SCAN and HSE06 each relaxed its ends and its elastic band, unless a member's note says otherwise. The other hybrids are single points on HSE06's path, and the other functionals on r²SCAN's. Each member has its own lowest route, so the partner atoms can differ, as well as what the series changes. A route has a start and an end. Each is this route's own local minimum, with the reactants or the products side by side, and their lowest form can lie well under it. Against 10 measured activation energies of H₂'s reaction with dangling bonds and of the H's loss, with zero-point terms, HSE06 was 0.35 eV off on average (16% of their size). That missed our marks, but beat predicting no change between like cases. The others' mean misses were: HISS 0.36 eV (17%), r²SCAN 0.39 eV (18%). At the Si and Ge of a channel, its barriers counted from H₂ in the gas were on average 0.33 eV too low (21%), and its energies to free an H atom 0.48 eV too high (18%). Some of the measured barriers count from H₂ dissolved in the oxide, which could move that first error by 0.1 eV (6%) either way. Those are all in Si, SiGe, SiC or SiO₂, and no other material's, passivant's or step's energy was checked."], "members": [{"member": "a dangling bond on Si, backed by three O, at H127, 4.3 Å into the amorphous SiO₂ from interface 2, strained Si₀.₇₅Ge₀.₂₅(110) under SiO₂", "note": "In HSE06 and r²SCAN an atom over 5 Å away moves by over 0.4 Å between the ends, so the energies may include a change in the stack itself.", "HSE06": 1.46, "HISS": 1.51, "r²SCAN": 1.21, "r²SCAN+rVV10": 0.99, "RPBE": 1.89}, {"member": "a dangling bond on Si, backed by three Si (a centre of the Pb family), at H121, 0.9 Å into the Si₀.₇₅Ge₀.₂₅ from interface 1, strained Si₀.₇₅Ge₀.₂₅(110) under SiO₂", "HSE06": 1.58, "HISS": 1.7, "r²SCAN": 1.3, "r²SCAN+rVV10": 1.09, "RPBE": 1.88}, {"member": "a dangling bond on Si, backed by three Si (a centre of the Pb family), at H124, 0.7 Å into the Si₀.₇₅Ge₀.₂₅ from interface 2, strained Si₀.₇₅Ge₀.₂₅(110) under SiO₂", "note": "In HSE06 and r²SCAN the step between the relaxed ends differs from its name, as Si147–O233 also breaks. In r²SCAN another route's start, with the reactants placed otherwise, lies 0.06 eV under this one's, so the barrier from there is that much higher. In r²SCAN another route's end, with the products placed otherwise, lies 0.46 eV under this one's, so the barrier from there is that much higher.", "HSE06": 1.94, "HISS": 2.03, "r²SCAN": 1.72, "r²SCAN+rVV10": 1.49, "RPBE": 2.37}, {"member": "a dangling bond on Si, backed by two O and one Si, at H123, 1.4 Å into the amorphous SiO₂ from interface 1, strained Si₀.₇₅Ge₀.₂₅(110) under SiO₂", "note": "In r²SCAN another route's end, with the products placed otherwise, lies 0.55 eV under this one's, so the barrier from there is that much higher.", "HSE06": 1.51, "HISS": 1.59, "r²SCAN": 1.23, "r²SCAN+rVV10": 1.03, "RPBE": 1.86}], "agreement": {"margin": 0.05, "all methods": {"on_each_member's_sign": {"agree": 4, "disagree": 0}, "on_each_pair's_order": {"agree": 3, "disagree": 0, "too_close_to_tell": 3}}, "HISS against HSE06": {"on_each_member's_sign": {"agree": 4, "disagree": 0}, "on_each_pair's_order": {"agree": 5, "disagree": 0, "too_close_to_tell": 1}, "mean_difference": 0.085, "mean_absolute_difference_as_percent_of_the_mean_size": 5.2, "mean_absolute_difference_in_changes_between_members_as_percent_of_their_mean_size": 14.6}, "r²SCAN against HSE06": {"on_each_member's_sign": {"agree": 4, "disagree": 0}, "on_each_pair's_order": {"agree": 5, "disagree": 0, "too_close_to_tell": 1}, "mean_difference": -0.258, "mean_absolute_difference_as_percent_of_the_mean_size": 15.9, "mean_absolute_difference_in_changes_between_members_as_percent_of_their_mean_size": 13.9}, "r²SCAN+rVV10 against HSE06": {"on_each_member's_sign": {"agree": 4, "disagree": 0}, "on_each_pair's_order": {"agree": 5, "disagree": 0, "too_close_to_tell": 1}, "mean_difference": -0.472, "mean_absolute_difference_as_percent_of_the_mean_size": 29.1, "mean_absolute_difference_in_changes_between_members_as_percent_of_their_mean_size": 8.6}, "RPBE against HSE06": {"on_each_member's_sign": {"agree": 4, "disagree": 0}, "on_each_pair's_order": {"agree": 3, "disagree": 0, "too_close_to_tell": 3}, "mean_difference": 0.378, "mean_absolute_difference_as_percent_of_the_mean_size": 23.3, "mean_absolute_difference_in_changes_between_members_as_percent_of_their_mean_size": 31.1}}}]}